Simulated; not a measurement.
{"formula": "YCuAu4Ga2", "space_group": "R-3m", "property": "relaxed structure and formation energy", "method": {"name": "r²SCAN", "program": "our DFT code", "known_error": "On alloys and other crystals with few anions or none in our tests, it missed measured formation enthalpies by 0.05 eV per atom and volumes by 1.5% on average. Its competing phases and elements may have used any of our builds. Put on one zero, their energies agreed within 0.13 meV per atom in nine of ten, but about one magnetic run in fifty ended in another state."}, "notes": ["A learned potential took the relaxation's first steps, and DFT finished it. No distortion of lower symmetry was looked for, except any that an order of spins or orbitals brings, so the crystal may be unstable against one.", "The values with spin–orbit coupling rest on a further run, with no atom moved. All the others leave it out. In our tests on six compounds, our DFT code and VASP differed by 0.01 eV per atom on average in the coupling's effect on the formation energy.", "The hull is built from a list of measured and predicted phases of these elements, in the same method. Most of those were relaxed by a learned potential and then loosely by DFT, which in a few left the potential's cell as it was.", "In our tests the cohesive energies of 22 transition metals missed by 0.4 eV per atom on average, and a compound carries its elements' errors in proportion.", "The states at the Fermi level are averaged over about 0.1 eV.", "A label such as Au1 counts that element's sites, in the structure's order.", "The formation energy is relative to hcp Y (ferromagnetic in r²SCAN, unlike the real metal; the moments lower that metal by about 40 meV per Y atom), fcc Cu, fcc Au and α-Ga.", "Our list of phases has no other structure of this formula, so none was compared."], "structure": {"cell": {"a": 4.39, "c": 25.969}, "sites": [["Y", "3a", 0, 0, 0], ["Cu", "3b", 0, 0, 0.5], ["Au", "6c", 0, 0, 0.1348], ["Au", "6c", 0, 0, 0.3968], ["Ga", "6c", 0, 0, 0.2435]], "relaxed_in": "r²SCAN", "before_relaxation": {"source": "a calculated one from the Alexandria database", "space_group": "R-3m", "cell": {"a": 4.494, "c": 25.45}, "sites": [["Y", "3a", 0, 0, 0], ["Cu", "3b", 0, 0, 0.5], ["Au", "6c", 0, 0, 0.1339], ["Au", "6c", 0, 0, 0.3951], ["Ga", "6c", 0, 0, 0.2461]]}}, "values": {"formation_energy_eV_per_atom": -0.412, "energy_above_hull_meV_per_atom": 60, "cohesive_energy_eV_per_atom": 3.84, "band_gap_eV": 0.0, "states_at_fermi_level_per_eV_per_atom": 0.32, "unenhanced_sommerfeld_coefficient_mJ_per_K2_per_mol_of_atoms": 0.75, "density_g_per_cm3": 12.41, "volume_Å3_per_atom": 18.06, "magnetic_order": "none", "formation_energy_with_spin_orbit_eV_per_atom": -0.424, "band_gap_with_spin_orbit_eV": 0.0, "states_at_fermi_level_with_spin_orbit_per_eV_per_atom": 0.33, "dimensions_of_bonding": 3, "is_polar": false, "nearest_neighbours_Å": {"Au–Ga": 2.63, "Cu–Au": 2.67, "Y–Au": 3.02}, "neighbours": {"Y": "8 Au (6 at 3.02 and 2 at 3.50 Å) and 6 Ga at 3.44 Å", "Cu": "8 Au (6 at 2.67 and 2 at 2.68 Å) [cube]", "Au1": "3 Cu at 2.67 Å, 4 Ga (3 at 2.79 and 1 at 2.82 Å), 6 Au (3 at 3.03 and 3 at 3.14 Å) and 1 Y at 3.50 Å", "Au2": "3 Ga at 2.63 Å, 1 Cu at 2.68 Å, 3 Y at 3.02 Å and 3 Au at 3.14 Å", "Ga": "7 Au (3 at 2.63, 3 at 2.79 and 1 at 2.82 Å), 3 Cu at 3.23 Å and 3 Y at 3.44 Å"}, "lowest_mixture_of_other_formulas": [{"formula": "YAu3", "space_group": "Pmmn", "share_of_atoms": 0.407, "formation_energy_eV_per_atom": -0.759, "structure_is_from": "the Materials Project"}, {"formula": "AuGa", "space_group": "Pnma", "share_of_atoms": 0.296, "formation_energy_eV_per_atom": -0.219, "structure_is_from": "the Materials Project"}, {"formula": "Cu9Ga4", "space_group": "P-43m", "share_of_atoms": 0.181, "formation_energy_eV_per_atom": -0.118, "structure_is_from": "the Materials Project"}, {"formula": "YAu2Ga2", "space_group": "P4/nmm", "share_of_atoms": 0.116, "formation_energy_eV_per_atom": -0.667, "structure_is_from": "OQMD"}], "energy_above_that_mixture_meV_per_atom": 60}, "notes_on_the_results": {"notes": ["No lower state came from starting with parallel spins."]}, "run_times": {"relaxation_and_ground_state": ["The learned potential PET-MAD, first guess at the structure, which DFT may not use (8 atoms): 10 s on 4 vCPUs (AMD EPYC).", "Our DFT code, r²SCAN single point, 5 runs (8 atoms): from 8 s (64 k-points, spin-polarised) to 18 s (722 k-points) on 4 vCPUs (AMD EPYC), summing to 58 s.", "Our DFT code, r²SCAN relaxation, 2 runs (8 atoms, 5 steps): 10 s (338 k-points) and 14 s (722 k-points) on 16 vCPUs (AMD EPYC).", "Our DFT code, r²SCAN single point with band energies (8 atoms, 392 k-points, bands at 156 k-points): 9 s on 16 vCPUs (AMD EPYC).", "Our DFT code, r²SCAN single point with density of states (8 atoms, 196 k-points, 1,568-point k-mesh for the density of states): 17 s on 4 vCPUs (AMD EPYC).", "Our DFT code, r²SCAN+SOC single point with density of states (8 atoms, 196 k-points, 1,568-point k-mesh for the density of states): 21 s on 16 vCPUs (AMD EPYC).", "Together these used 20 vCPU-minutes."]}}